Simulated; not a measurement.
{"formula": "OsS2", "space_group": "Pa-3", "property": "relaxed structure and ground state", "method": {"name": "PBE+D3", "program": "dft", "in_general": "The crystal is relaxed with density functional theory in a plane-wave PAW code, using PBE+D3, with spin. That is PBE, a GGA functional, with the D3(BJ) correction for dispersion forces. DFT starts from a learned potential's guess (PET-MAD or PET-OMat) where that lies near the starting structure, and from the starting structure too where the guess goes far. A few collinear magnetic orders are tried wherever a moment survives, and the relaxation keeps the starting symmetry unless such an order lowers it. All this is at 0 K, for perfectly ordered crystals, without zero-point energy, spin–orbit coupling or a Hubbard U."}, "structure": {"cell": {"a": 5.615}, "sites": [["Os", "4a", 0, 0, 0], ["S", "8c", 0.3842, 0.3842, 0.3842]], "relaxed_in": "PBE+D3", "starting_structure": "a measured one from the Crystallography Open Database", "before_relaxation": {"space_group": "Pa-3", "cell": {"a": 5.619}, "sites": [["Os", "4a", 0, 0, 0], ["S", "8c", 0.3862, 0.3862, 0.3862]]}}, "values": {"volume_Å3_per_atom": 14.75, "density_g_per_cm3": 9.54, "formation_energy_eV_per_atom": -0.502, "band_gap_eV": 0.0, "magnetic_order": "none"}, "measured": ["Measured at an unlisted temperature: a = 5.619 Å (Stingl et al., Zeitschrift für Kristallographie, 1992; COD 9008419). The relaxed volume is 0.2% smaller. In the measured cell, the relaxed fractional coordinates put every atom within 0.02 Å of its measured place."], "notes_on_the_results": {"notes": ["Relaxed OsS₂: space group Pa-3, 12 atoms in the primitive cell, 14.75 Å³ per atom, 9.54 g/cm³", "Neighbours: Os has 6 S at 2.35 Å [OsS₆ octahedron, angles 86 to 94°]. S has 1 S at 2.25 Å and 3 Os at 2.35 Å. The shortest Os–Os distance is 3.97 Å.", "Formation energy: −0.502 eV per atom, from hcp Os (space group P6_3/mmc) and orthorhombic S₈ (space group Fddd).", "Magnetism: no moments. No lower state came from starting with parallel spins.", "Band gap (PBE+D3): none, as the valence and conduction bands overlap, by at least 0.09 eV. The density of states at the Fermi level, averaged over about 0.1 eV, is 0.02 per eV per atom."]}, "run_times": {"this_calculation": ["PBE+D3 single point, 5 runs (12 atoms): from 3 s (250 k-points, light settings) to 14 s (250 k-points, spin-polarised, light settings) on 4 vCPUs (Intel Xeon), summing to 41 s.", "PBE+D3 relaxation, 2 runs (12 atoms): 12 s (250 k-points, 2 steps) and 16 s (5×5×5 k-mesh, 5 steps) on 4 vCPUs (Intel Xeon).", "PBE+D3 single point with band energies, 2 runs (12 atoms, 250 k-points): 5 s (bands at 9 k-points) and 14 s (bands at 98 k-points) on 4 vCPUs (Intel Xeon).", "PBE+D3 single point with band energies (12 atoms, 250 k-points, bands at 249 k-points): 9 s on 16 vCPUs (Intel Xeon).", "s-dftd3, D3 dispersion energies at several volumes (12 atoms): 1 s on 4 vCPUs (AMD EPYC).", "Together these used 8.3 vCPU-minutes."]}}